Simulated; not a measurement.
{"material": "amorphous SiO₂/largely crystalline HfO₂ with an oxide layer of 75% Te and 25% Zr", "family": "dipole layers between amorphous silica and largely crystalline hafnia", "design": {"dopant": "Te", "codopant": "Zr", "share": 25}, "added_cations_1e14_per_cm2": {"Te": 5.44, "Zr": 1.81}, "method": "Learned potentials made this structure. NEP89 quenched the two films, and PET-MAD relaxed them, and then, with every mass set to 25 u, melted the middle of the stack at 5000 K, held it at 3200 K for 4.5 ps, cooled it to 1400 K in 9 ps and then to 100 K, and relaxed it. r²SCAN at 500 eV (PAW, Γ point, dipole correction) then relaxed it for up to 12 steps, towards 0.12 eV/Å. Atoms tagged 0 stayed where the potentials put them, and those tagged 2 moved as one body. The undoped stacks' and crystalline oxides' values were calculated beforehand in the DFT code, with the same PAW files. A threshold shift is the vacuum step of a blank, which is the same stack with a layer of HfO₂, less this stack's.", "check_against_measurements": "This method missed its check: for six elements, differences between mean shifts were 0.32 V off, where 0.25 was allowed and predicting no change gives 0.44. That supports a large change's direction, and not its size. The other quantities are unchecked. No measured shift was compared for Te. No measured shift was compared for Zr.", "limits": "There is no silicon channel, gate metal or fixed charge, and the layer was put at the interface by hand. The potentials have no explicit long-range electrostatics. PET-MAD's energies favour large dipoles more than r²SCAN's do, so it probably exaggerates differences between layers. The slab's free faces can set its gap. The melt's height is fixed by an assumed volume for each oxide, which the added thickness mostly repeats.", "note": "This is one small glass. Its step scatters from glass to glass by 0.6 to 1.2 V, depending on the layer, so only the mean of many is a prediction. A state's shares are as the DFT code divides it among the atoms, and another division would give other shares.", "zero_of_the_shifts": "The blank only adds HfO₂ to HfO₂, which should shift nothing, yet its vacuum step lies 0.26 ± 0.05 V from that of the stack with no layer, for an unknown cause. So the zero of these shifts is unsure by about that much, and those from the blank were mostly more negative than the measured ones.", "threshold_shift_of_all_cells_V": {"mean": -0.697, "standard_error": 0.067, "cells": 126, "mean_from_the_stack_with_no_layer": -0.439}, "r2SCAN": {"vacuum_step_hafnia_less_silica_eV": -0.082, "slab_gap_eV": 3.484, "highest_filled_state_shares": {"O": 0.94, "Si": 0.0, "Hf": 0.05, "Te": 0.0, "Zr": 0.0}, "lowest_empty_state_shares": {"O": 0.44, "Si": 0.01, "Hf": 0.04, "Te": 0.45, "Zr": 0.05}, "threshold_shift_V": -1.346, "largest_force_left_eV_per_angstrom": 0.118, "dopants": {"Te": {"effective_coordination_number": 3.11, "oxygen_bond_angstrom": 1.9, "share_of_its_oxygens_on_Si": 0.06, "share_of_its_oxygens_on_Hf": 0.5}, "Zr": {"effective_coordination_number": 5.42, "oxygen_bond_angstrom": 2.085, "share_of_its_oxygens_on_Si": 0.0, "share_of_its_oxygens_on_Hf": 0.45}}, "Si_O_Si_bridges": 47, "oxygens_on_one_Si": 2, "O_O_bonds": 0}, "structure_from_the_learned_potentials": {"cell_angstrom": [10.5, 10.5, 30.0], "elements": "O Si Si Si O O O Si O O O Si Si O Si O Si Si Si O Si O O Si O O O Si Si O O O O O Si O O Si O O Si O O O O Si O O Si O O O O Si O Si O O O Si Si O O Si O O O O O O O O O O O O O O O Hf O O O Hf O O O Hf O O Hf O Hf O O O O Hf O O O Hf O O Hf O O Hf Hf Hf O O O Hf O Hf O O O O O Hf Hf Hf Hf O O O Hf Hf O O Hf O O O Hf Hf Hf O Hf O O O Te Te O Te Te O O O O O O Te O O O O O O O Te Zr Zr O O", "tags": "001111000001101110010001101001100011101001111100110101001111100011011110122121111112121212212111211222211221211221212212121221111222122211212221111111111111111111111111", "positions_angstrom": [[3.377, 3.662, 5.975], [4.443, 4.417, 6.959], [7.187, 6.613, 9.12], [3.363, 2.021, 11.721], [7.672, 7.027, 12.321], [1.414, 6.54, 12.085], [4.053, 10.207, 8.424], [3.452, 9.07, 7.421], [10.32, 10.194, 5.789], [0.429, 7.787, 7.072], [9.6, 4.135, 7.287], [3.673, 8.918, 12.05], [4.817, 10.426, 9.828], [0.727, 4.237, 5.331], [4.824, 4.087, 12.555], [4.124, 1.086, 10.684], [0.89, 7.938, 11.397], [1.226, 7.245, 8.42], [0.24, 4.218, 8.405], [3.483, 4.946, 12.888], [5.361, 7.169, 6.904], [0.87, 9.965, 8.244], [9.397, 2.346, 5.298], [8.386, 8.174, 11.381], [0.586, 1.056, 10.314], [4.699, 8.564, 6.517], [8.192, 1.914, 10.825], [9.644, 3.925, 5.7], [10.428, 0.563, 8.919], [2.044, 9.047, 11.709], [8.994, 10.414, 9.351], [4.219, 6.012, 6.836], [7.773, 5.666, 7.931], [6.551, 6.678, 5.911], [0.576, 1.325, 11.932], [6.659, 5.717, 10.355], [10.018, 3.72, 9.764], [0.819, 9.331, 6.744], [8.754, 3.909, 20.914], [2.749, 7.837, 8.259], [1.814, 3.294, 6.178], [8.229, 7.655, 9.826], [2.092, 1.368, 12.468], [4.401, 2.555, 12.896], [6.178, 4.905, 12.994], [2.974, 6.127, 11.908], [6.019, 4.172, 6.566], [0.948, 5.666, 8.517], [7.814, 0.375, 10.344], [6.372, 0.344, 9.615], [9.992, 1.498, 7.665], [9.906, 8.24, 11.926], [1.41, 1.772, 5.768], [3.744, 4.203, 10.012], [2.364, 9.515, 6.293], [7.235, 5.285, 6.421], [3.909, 7.346, 12.329], [2.701, 3.163, 10.721], [0.682, 7.802, 9.819], [9.194, 3.212, 11.073], [7.224, 5.528, 11.86], [4.112, 3.984, 8.484], [5.928, 7.349, 8.431], [10.37, 1.303, 6.084], [8.422, 4.447, 11.756], [10.302, 2.735, 12.154], [1.483, 3.366, 7.776], [7.774, 9.697, 11.51], [4.615, 9.113, 10.731], [5.055, 3.958, 10.94], [3.191, 5.693, 10.349], [8.346, 4.826, 5.305], [5.145, 7.507, 14.823], [3.482, 5.278, 22.885], [10.481, 0.027, 22.881], [8.887, 9.111, 20.674], [6.981, 7.805, 22.694], [5.065, 3.943, 20.877], [8.214, 2.016, 16.613], [5.434, 0.519, 18.602], [10.096, 3.909, 18.755], [1.664, 3.843, 20.567], [1.463, 6.496, 21.094], [10.482, 3.804, 24.27], [1.654, 1.372, 20.868], [8.73, 2.51, 24.642], [6.938, 4.49, 19.195], [1.731, 1.14, 23.164], [1.549, 2.299, 17.549], [5.231, 7.762, 24.65], [3.482, 3.802, 24.267], [8.764, 1.38, 21.088], [5.233, 1.139, 23.164], [7.108, 1.616, 19.092], [10.138, 1.308, 18.909], [10.163, 4.353, 15.96], [3.48, 2.551, 22.681], [8.467, 0.147, 19.481], [5.39, 2.222, 17.26], [1.735, 4.95, 24.701], [3.481, 0.024, 22.878], [8.732, 6.396, 23.181], [1.731, 2.51, 24.635], [5.639, 6.679, 20.869], [1.746, 5.42, 19.298], [8.732, 10.207, 24.698], [10.482, 5.28, 22.889], [7.139, 7.947, 20.552], [10.481, 9.059, 24.277], [1.566, 0.45, 18.855], [2.204, 3.621, 15.06], [5.232, 2.509, 24.636], [10.474, 2.555, 22.683], [8.75, 5.31, 19.428], [5.232, 4.949, 24.7], [0.091, 7.842, 20.598], [10.473, 7.806, 22.695], [8.729, 7.764, 24.656], [1.042, 9.296, 19.729], [6.98, 2.553, 22.682], [3.314, 9.022, 15.687], [8.731, 1.143, 23.167], [6.851, 2.947, 20.635], [5.234, 6.391, 23.178], [6.983, 3.802, 24.269], [7.496, 7.498, 15.945], [3.52, 1.044, 18.987], [8.733, 6.58, 21.045], [10.099, 2.658, 17.082], [3.482, 9.058, 24.273], [6.984, 5.278, 22.886], [1.733, 10.205, 24.695], [10.414, 2.716, 20.576], [5.23, 10.205, 24.696], [1.729, 7.763, 24.648], [8.733, 4.951, 24.702], [4.971, 5.45, 19.406], [3.49, 2.608, 20.534], [6.982, 9.057, 24.276], [7.411, 4.505, 16.157], [1.732, 6.392, 23.178], [6.982, 0.025, 22.881], [3.479, 7.803, 22.693], [6.526, 9.646, 19.687], [6.589, 2.834, 15.846], [5.119, 9.359, 15.142], [2.088, 5.158, 17.156], [2.056, 10.454, 15.35], [9.23, 0.329, 14.488], [8.58, 9.697, 17.654], [4.873, 4.163, 15.67], [5.224, 1.441, 20.917], [3.364, 1.242, 15.79], [5.42, 9.784, 17.086], [3.317, 6.47, 19.341], [8.9, 7.951, 17.062], [0.001, 6.51, 19.002], [0.016, 1.395, 15.393], [9.717, 9.166, 15.102], [1.404, 10.066, 17.067], [4.086, 9.845, 13.273], [3.614, 3.825, 18.787], [5.406, 6.263, 17.642], [1.274, 5.173, 15.45], [5.958, 5.996, 15.893], [3.346, 3.08, 16.796], [10.288, 0.234, 12.846], [7.915, 7.175, 18.682]]}, "structure_after_r2SCAN": {"cell_angstrom": [10.5, 10.5, 30.0], "elements": "O Si Si Si O O O Si O O O Si Si O Si O Si Si Si O Si O O Si O O O Si Si O O O O O Si O O Si O O Si O O O O Si O O Si O O O O Si O Si O O O Si Si O O Si O O O O O O O O O O O O O O O Hf O O O Hf O O O Hf O O Hf O Hf O O O O Hf O O O Hf O O Hf O O Hf Hf Hf O O O Hf O Hf O O O O O Hf Hf Hf Hf O O O Hf Hf O O Hf O O O Hf Hf Hf O Hf O O O Te Te O Te Te O O O O O O Te O O O O O O O Te Zr Zr O O", "tags": "001111000001101110010001101001100011101001111100110101001111100011011110122121111112121212212111211222211221211221212212121221111222122211212221111111111111111111111111", "positions_angstrom": [[3.377, 3.662, 5.975], [4.443, 4.417, 6.959], [7.187, 6.61, 9.121], [3.384, 2.007, 11.712], [7.674, 7.017, 12.311], [1.444, 6.519, 12.063], [4.053, 10.207, 8.424], [3.452, 9.07, 7.421], [10.32, 10.194, 5.789], [0.429, 7.787, 7.072], [9.6, 4.135, 7.287], [3.686, 8.918, 12.036], [4.832, 10.42, 9.823], [0.727, 4.237, 5.331], [4.854, 4.066, 12.569], [4.145, 1.098, 10.653], [0.904, 7.917, 11.392], [1.226, 7.245, 8.42], [0.24, 4.218, 8.405], [3.518, 4.945, 12.877], [5.361, 7.169, 6.904], [0.87, 9.965, 8.244], [9.397, 2.346, 5.298], [8.396, 8.157, 11.376], [0.614, 1.089, 10.278], [4.699, 8.564, 6.517], [8.206, 1.904, 10.836], [9.644, 3.925, 5.7], [10.428, 0.563, 8.919], [2.058, 9.028, 11.683], [9.008, 10.407, 9.362], [4.219, 6.012, 6.836], [7.773, 5.666, 7.931], [6.551, 6.678, 5.911], [0.599, 1.319, 11.903], [6.675, 5.704, 10.35], [10.012, 3.72, 9.756], [0.819, 9.331, 6.744], [8.966, 3.735, 20.742], [2.749, 7.837, 8.259], [1.814, 3.294, 6.178], [8.229, 7.654, 9.816], [2.112, 1.347, 12.439], [4.434, 2.532, 12.876], [6.212, 4.886, 12.992], [3.011, 6.13, 11.898], [6.019, 4.172, 6.566], [0.948, 5.666, 8.517], [7.828, 0.365, 10.358], [6.392, 0.325, 9.617], [9.992, 1.498, 7.665], [9.914, 8.193, 11.916], [1.41, 1.772, 5.768], [3.774, 4.201, 10.021], [2.364, 9.515, 6.293], [7.235, 5.285, 6.421], [3.933, 7.35, 12.33], [2.728, 3.166, 10.726], [0.678, 7.798, 9.813], [9.211, 3.202, 11.076], [7.243, 5.517, 11.853], [4.112, 3.984, 8.484], [5.928, 7.349, 8.431], [10.37, 1.303, 6.084], [8.446, 4.442, 11.757], [10.334, 2.731, 12.144], [1.483, 3.366, 7.776], [7.787, 9.679, 11.515], [4.625, 9.104, 10.714], [5.083, 3.954, 10.946], [3.235, 5.698, 10.34], [8.346, 4.826, 5.305], [5.36, 7.388, 14.739], [3.696, 5.086, 22.709], [10.695, -0.165, 22.706], [9.096, 8.918, 20.497], [7.195, 7.613, 22.519], [5.274, 3.741, 20.715], [8.409, 1.848, 16.464], [5.638, 0.349, 18.522], [10.308, 3.729, 18.595], [1.882, 3.645, 20.375], [1.669, 6.3, 20.905], [10.696, 3.612, 24.095], [1.856, 1.181, 20.696], [8.944, 2.318, 24.466], [7.14, 4.3, 19.03], [1.945, 0.948, 22.989], [1.757, 2.124, 17.401], [5.445, 7.57, 24.475], [3.696, 3.61, 24.092], [8.976, 1.2, 20.912], [5.447, 0.947, 22.989], [7.326, 1.436, 18.923], [10.349, 1.12, 18.744], [10.397, 4.157, 15.808], [3.694, 2.359, 22.506], [8.682, -0.043, 19.32], [5.604, 2.007, 17.08], [1.949, 4.758, 24.526], [3.695, -0.168, 22.703], [8.945, 6.204, 23.006], [1.945, 2.318, 24.46], [5.846, 6.489, 20.691], [1.944, 5.238, 19.114], [8.946, 10.015, 24.523], [10.696, 5.088, 22.714], [7.348, 7.758, 20.396], [10.694, 8.867, 24.102], [1.767, 0.249, 18.702], [2.396, 3.378, 14.918], [5.446, 2.317, 24.461], [10.688, 2.363, 22.508], [8.948, 5.125, 19.246], [5.446, 4.757, 24.525], [0.29, 7.641, 20.43], [10.686, 7.614, 22.52], [8.943, 7.572, 24.481], [1.248, 9.092, 19.553], [7.194, 2.361, 22.506], [3.464, 8.814, 15.597], [8.945, 0.951, 22.992], [7.07, 2.768, 20.468], [5.448, 6.199, 23.003], [7.197, 3.61, 24.094], [7.747, 7.295, 15.782], [3.712, 0.87, 18.816], [8.939, 6.389, 20.866], [10.32, 2.473, 16.939], [3.696, 8.866, 24.098], [7.198, 5.086, 22.711], [1.947, 10.013, 24.52], [10.623, 2.535, 20.417], [5.444, 10.013, 24.521], [1.943, 7.571, 24.473], [8.947, 4.759, 24.527], [5.174, 5.261, 19.243], [3.686, 2.429, 20.366], [7.196, 8.865, 24.101], [7.61, 4.34, 16.084], [1.946, 6.2, 23.003], [7.196, -0.167, 22.706], [3.693, 7.611, 22.518], [6.748, 9.465, 19.549], [6.811, 2.682, 15.714], [5.271, 9.215, 15.127], [2.3, 4.959, 16.972], [2.244, 10.251, 15.197], [9.339, 0.183, 14.432], [8.762, 9.524, 17.478], [5.065, 4.013, 15.548], [5.437, 1.234, 20.702], [3.561, 1.01, 15.663], [5.592, 9.542, 17.023], [3.521, 6.273, 19.144], [9.123, 7.781, 16.905], [0.203, 6.334, 18.813], [0.179, 1.221, 15.249], [9.894, 9.024, 14.954], [1.552, 9.904, 16.902], [4.091, 9.855, 13.246], [3.844, 3.628, 18.608], [5.649, 6.154, 17.526], [1.502, 4.949, 15.274], [6.164, 5.847, 15.781], [3.562, 2.864, 16.649], [10.29, 0.189, 12.728], [8.144, 7.002, 18.5]]}, "run_times": ["melt and quench of 2 cells with the learned potential PET-MAD, 64 runs (168 atoms): 2,189 to 7,628 s each on 4 vCPUs (AMD EPYC, Intel Xeon).", "r²SCAN relaxation, 128 runs (168 atoms): 124 to 956 s each on 16 vCPUs (AMD EPYC, Intel Xeon).", "HSE06 single point, 3 runs (168 atoms): 392 to 545 s each on 16 vCPUs (AMD EPYC)."]}